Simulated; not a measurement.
{"material": "amorphous Al₆₈Mg₂₃B₉ oxynitride with 9% N", "family": "silicate glasses and oxynitrides", "design": {"base": "Al", "second": "B", "second_percent": 9, "third": "Mg", "third_percent": 23, "fourth": null, "fourth_percent": 0, "nitrogen": 9}, "nominal_atomic_percent": {"Al": 29.24, "B": 3.87, "Mg": 9.89, "N": 5.13, "O": 51.87}, "method": "One cell of this glass, which learned potentials quenched from the melt and DFT then relaxed. One cell's values scatter about the glass's. Springs kept the hot anions from pairing. So fast a quench leaves more disorder than a real glass has, and the composition may really crystallise or unmix. VASP then calculated the cells in r²SCAN+rVV10 at one k-point, without spin. A cell counts as relaxed if no force is over 0.15 eV/Å. A learned potential proposes how the ions follow a strain or a field, and directions in which it slides are pinned. That can leave one cell's modulus a fifth too high. The moduli are Voigt's averages, an upper bound. Neighbours are counted within 1.32 times the cation's usual distance to its three nearest anions, and their means are over the cations. The mean bond length averages each kind of bond's median. The formation energy is from the elements' crystals and molecules, whose runs had their own cutoff and k-meshes, with no correction. The electrons' responses are plain r²SCAN's. The spectrum is of independent electrons on a finer mesh, with the empty bands raised by HSE06's shift. Tauc's line is fitted where α is 30,000 to 200,000 per cm, and no gap is given where it ends well below the cells' lowest transitions. The index is at 633 nm, from ε∞ in a finite field, with that spectrum's dispersion.", "check_against_measurements": {"summary": "Against measurements on dense films and bulk glasses of oxides and oxynitrides, this method's mean error, and its root-mean-square error in a change, were: density 1% low and 5% (45 cases); Young's modulus 18% low and 21% (29 cases); index 1% high and 3% (34 cases); dielectric constant κ 3% low and 37% (76 cases); Tauc gap 13% low and 23% (31 cases, and 1 with no value). Over amorphous materials of all sorts, they were 1% high and 2% for 50 bond lengths, and 1% high and 13% for 53 coordination numbers. No formation energy or thermal conductivity was compared.", "properties": {"density": {"bar": "met", "least_change_taken_as_resolved": "12%"}, "Young's modulus": {"bar": "missed, with an error in a change of 21% (23% among films), against a bar of 11% and 64% for predicting no change", "least_change_taken_as_resolved": "26%"}, "refractive index": {"bar": "missed, with an error in a change of 4.1% among films, against a bar of 3.5% and 19% for predicting no change", "least_change_taken_as_resolved": "7%"}, "dielectric constant κ": {"bar": "missed, with an error in a change of 37% (45% among films), against a bar of 15% and 90% for predicting no change", "least_change_taken_as_resolved": "57%"}, "Tauc gap": {"bar": "missed, with an error in a change of 23%, against a bar of 9% and 39% for predicting no change", "least_change_taken_as_resolved": "26%"}, "mean bond length": {"bar": "missed, with an error in a change of 2.7% among films, against a bar of 2% and 22% for predicting no change", "least_change_taken_as_resolved": "4%"}, "mean coordination number": {"bar": "missed, with an error in a change of 13% (15% among films), against a bar of 10% and 69% for predicting no change", "least_change_taken_as_resolved": "17%"}}}, "atoms_in_the_cell": {"Al": 29, "B": 4, "Mg": 10, "N": 5, "O": 52}, "density_g_per_cm3": 2.899, "youngs_modulus_gpa": 138.077, "mean_coordination": 4.256, "mean_bond_length_angstrom": 1.836, "formation_energy_ev_per_atom": -2.917, "static_dielectric_constant": 7.694, "refractive_index": 1.673, "tauc_gap_ev": 5.247, "bulk_modulus_gpa": 108.6, "shear_modulus_gpa": 53.597, "electronic_dielectric_constant": 2.752, "hse06_gap_between_levels_at_gamma_ev": 4.593, "failures": [], "structure_from_the_learned_potential": {"cubic_cell_side_angstrom": 10.42, "positions_angstrom": {"Al": [[3.916, 4.243, 0.299], [6.716, 8.189, 10.168], [7.123, 8.66, 4.302], [6.445, 8.574, 7.502], [1.153, 1.217, 5.852], [4.238, 8.817, 4.41], [6.68, 0.699, 0.679], [2.568, 5.441, 7.428], [8.303, 6.874, 1.933], [1.642, 8.731, 9.816], [7.236, 1.405, 3.952], [7.157, 4.688, 0.157], [3.302, 3.505, 2.704], [4.925, 0.7, 6.814], [5.239, 6.146, 8.907], [3.812, 0.932, 4.134], [5.008, 2.632, 8.909], [4.511, 9.895, 9.79], [0.684, 3.795, 0.935], [9.647, 9.572, 5.225], [0.216, 6.882, 3.578], [2.152, 3.465, 5.568], [2.783, 6.05, 4.541], [9.3, 9.585, 0.587], [8.216, 5.846, 7.801], [9.021, 3.109, 6.217], [9.001, 3.204, 9.32], [9.494, 8.57, 8.185], [9.974, 3.406, 3.907]], "B": [[2.41, 10.245, 7.904], [5.433, 8.725, 2.019], [0.469, 6.566, 0.973], [2.37, 6.306, 9.929]], "Mg": [[9.05, 1.732, 1.444], [5.475, 6.394, 5.972], [1.414, 0.422, 2.799], [8.063, 0.495, 8.142], [1.817, 2.544, 8.685], [10.233, 6.181, 6.038], [5.629, 5.703, 2.737], [5.127, 3.441, 5.291], [2.879, 8.106, 1.916], [7.888, 5.045, 4.349]], "N": [[0.37, 2.895, 5.525], [8.264, 2.853, 4.518], [3.227, 4.285, 4.355], [5.76, 9.463, 0.833], [1.67, 7.175, 0.458]], "O": [[1.722, 5.95, 5.963], [5.524, 1.156, 9.815], [4.757, 4.154, 1.859], [10.329, 9.032, 9.68], [3.733, 0.196, 8.18], [7.305, 1.183, 2.226], [6.618, 6.522, 7.658], [5.245, 8.37, 8.892], [2.786, 1.758, 5.403], [4.237, 10.139, 5.527], [1.913, 6.88, 3.277], [2.374, 3.728, 7.275], [9.422, 9.824, 6.968], [1.992, 8.98, 8.108], [0.001, 2.906, 2.3], [7.503, 5.316, 1.838], [9.946, 5.267, 3.997], [4.793, 7.51, 2.046], [6.428, 6.444, 10.25], [7.927, 2.998, 0.282], [1.703, 5.943, 8.834], [3.441, 2.912, 9.649], [0.572, 0.111, 4.665], [8.264, 0.421, 10.257], [3.71, 5.943, 10.1], [10.096, 7.27, 1.944], [8.677, 4.879, 6.381], [2.962, 9.533, 0.21], [10.26, 0.063, 1.7], [2.978, 1.779, 2.792], [6.004, 5.076, 4.645], [7.784, 8.687, 8.722], [8.136, 8.253, 0.873], [5.718, 9.206, 3.338], [1.525, 0.848, 7.569], [5.605, 4.21, 9.604], [8.08, 10.135, 4.491], [9.563, 6.954, 7.659], [2.347, 4.097, 1.296], [10.392, 5.36, 0.718], [7.706, 7.207, 3.536], [4.063, 7.177, 4.847], [3.094, 9.661, 3.319], [8.38, 4.86, 9.197], [6.399, 10.365, 7.309], [4.244, 5.847, 7.45], [6.383, 8.173, 5.784], [10.028, 7.873, 4.881], [0.251, 2.916, 9.867], [8.727, 2.35, 7.79], [5.487, 1.677, 4.394], [5.145, 2.439, 7.156]]}}, "structure_relaxed_by_dft": {"cubic_cell_side_angstrom": 10.412, "positions_angstrom": {"Al": [[3.918, 4.249, 0.294], [6.713, 8.185, 10.157], [7.117, 8.655, 4.3], [6.439, 8.57, 7.498], [1.143, 1.21, 5.847], [4.232, 8.805, 4.406], [6.671, 0.708, 0.68], [2.567, 5.439, 7.419], [8.291, 6.868, 1.933], [1.634, 8.725, 9.81], [7.229, 1.404, 3.952], [7.147, 4.684, 0.162], [3.307, 3.504, 2.696], [4.923, 0.7, 6.806], [5.232, 6.159, 8.907], [3.812, 0.925, 4.127], [5.002, 2.634, 8.903], [4.505, 9.89, 9.787], [0.681, 3.792, 0.938], [9.646, 9.566, 5.215], [0.218, 6.873, 3.577], [2.153, 3.447, 5.557], [2.78, 6.051, 4.541], [9.289, 9.575, 0.59], [8.21, 5.839, 7.794], [9.005, 3.105, 6.207], [8.986, 3.198, 9.314], [9.489, 8.567, 8.175], [9.969, 3.397, 3.909]], "B": [[2.412, 10.229, 7.892], [5.427, 8.72, 2.011], [0.461, 6.565, 0.973], [2.362, 6.292, 9.925]], "Mg": [[9.039, 1.731, 1.449], [5.478, 6.387, 5.971], [1.422, 0.434, 2.786], [8.06, 0.492, 8.143], [1.815, 2.547, 8.673], [10.218, 6.173, 6.03], [5.625, 5.702, 2.739], [5.136, 3.439, 5.28], [2.875, 8.093, 1.911], [7.88, 5.028, 4.329]], "N": [[0.369, 2.888, 5.526], [8.258, 2.85, 4.508], [3.223, 4.282, 4.35], [5.755, 9.46, 0.829], [1.661, 7.168, 0.455]], "O": [[1.721, 5.967, 5.963], [5.509, 1.159, 9.813], [4.758, 4.158, 1.855], [10.315, 9.022, 9.673], [3.737, 0.191, 8.169], [7.297, 1.182, 2.229], [6.614, 6.519, 7.656], [5.239, 8.36, 8.884], [2.778, 1.743, 5.388], [4.24, 10.125, 5.521], [1.915, 6.869, 3.267], [2.371, 3.728, 7.259], [9.42, 9.822, 6.958], [1.996, 8.96, 8.1], [0.002, 2.896, 2.299], [7.498, 5.304, 1.842], [9.948, 5.257, 3.995], [4.783, 7.501, 2.044], [6.428, 6.441, 10.248], [7.917, 2.992, 0.288], [1.698, 5.903, 8.835], [3.434, 2.917, 9.64], [0.577, 0.11, 4.648], [8.256, 0.421, 10.248], [3.714, 5.951, 10.094], [10.084, 7.274, 1.949], [8.665, 4.873, 6.376], [2.956, 9.524, 0.212], [10.258, 0.067, 1.692], [2.992, 1.778, 2.779], [6.003, 5.074, 4.642], [7.78, 8.688, 8.717], [8.124, 8.25, 0.877], [5.714, 9.193, 3.34], [1.523, 0.843, 7.561], [5.598, 4.21, 9.6], [8.079, 10.13, 4.484], [9.553, 6.95, 7.651], [2.346, 4.106, 1.295], [10.375, 5.354, 0.727], [7.691, 7.199, 3.535], [4.066, 7.167, 4.849], [3.091, 9.647, 3.31], [8.367, 4.85, 9.188], [6.398, 10.359, 7.306], [4.24, 5.853, 7.447], [6.384, 8.168, 5.785], [10.02, 7.867, 4.876], [0.248, 2.915, 9.86], [8.712, 2.346, 7.783], [5.483, 1.674, 4.391], [5.145, 2.44, 7.147]]}}, "run_times": ["melt and quench on the learned potential PET-MAD-S 1.6 (with VASP's single points, to correct its pressure), 6 runs (100 to 102 atoms): 2,723 to 5,704 s each on 4 vCPUs (AMD EPYC, Intel Xeon).", "r²SCAN+rVV10 relaxation in VASP, 6 runs (100 to 102 atoms): 172 to 290 s each on 16 vCPUs (AMD EPYC, Intel Xeon).", "r²SCAN response to a field in VASP, 4 runs (100 atoms): 411 to 915 s each on 16 vCPUs (AMD EPYC, Intel Xeon).", "r²SCAN+rVV10 force constants in VASP, 4 runs (100 atoms): 327 to 554 s each on 16 vCPUs (AMD EPYC, Intel Xeon).", "r²SCAN+rVV10 elastic constants in VASP, 6 runs (100 to 102 atoms): 695 to 1,967 s each on 16 vCPUs (AMD EPYC).", "HSE06 levels in VASP, 4 runs (100 atoms): 70 to 112 s each on 16 vCPUs (AMD EPYC, Intel Xeon).", "r²SCAN optical spectrum in VASP, 4 runs (100 atoms): 416 to 534 s each on 16 vCPUs (AMD EPYC)."]}